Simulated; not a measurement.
{"formula": "MnS2O6F2", "space_group": "P-3", "property": "electronic permittivity and Born charges", "method": {"name": "HSE06 perturbation theory, with the ions held, on the structure from r²SCAN+U+rVV10 (U = 1.7 eV on Mn), in its magnetic order and averaged over that order's domains", "program": "dft", "known_error": "In our tests of HSE06 on 15 magnetic insulators, beside four in which it gave no value or didn't finish, the electronic permittivity was typically 6% from the measured one, and no crystal's mean error was much over 10%, except in two compounds of Eu, whose values were 20 and 51% too high, but no tested crystal was made of layers or chains."}, "notes": ["The indices and the reflectance, at normal incidence, hold well below the gap and above the vibrations, and the polarisability is by Clausius and Mossotti's relation. A single permittivity is a mean over directions, and the single index and the reflectance follow from the mean electronic permittivity. The principal indices are listed lowest first, and the birefringence is their spread.", "Tensors have x along a and y in the plane of a and b, and a Born tensor is that of the atom at its site's listed position, with a row for each direction of the field.", "The structure's stability wasn't tested in HSE06.", "The remaining notes are on the crystal's structure and ground state.", "In our tests on oxides of divalent Mn or Ni, the gap in r²SCAN with a U was mostly too narrow, by up to 1.8 eV.", "r²SCAN+U+rVV10 can choose the wrong magnetic order, or give one to a crystal that really has none."], "values": {"electronic_permittivity": 2.23, "refractive_index": 1.49, "principal_refractive_indices": [1.452, 1.516, 1.516], "birefringence": 0.063, "reflectance_below_the_gap": 0.039, "electronic_polarisability_Å3_per_formula_unit": 10.5, "electronic_permittivity_tensor": [[2.3, 0, 0], [0, 2.3, 0], [0, 0, 2.11]], "born_charges_e": [{"site": "Mn", "mean": 2.52, "tensor": [[2.69, 0.34, 0], [-0.34, 2.69, 0], [0, 0, 2.16]]}, {"site": "S", "mean": 3.55, "tensor": [[3.71, -0.35, 0], [0.35, 3.71, 0], [0, 0, 3.23]]}, {"site": "O", "mean": -1.32, "tensor": [[-1.01, -0.21, -0.05], [-0.31, -2.05, -0.45], [-0.05, -0.43, -0.9]]}, {"site": "F", "mean": -0.85, "tensor": [[-0.47, 0.04, 0], [-0.04, -0.47, 0], [0, 0, -1.62]]}]}, "structure": {"cell": {"a": 5.104, "c": 6.683}, "sites": [["Mn", "1a", 0, 0, 0], ["S", "2d", "1/3", "2/3", 0.2391], ["O", "6g", 0.0769, 0.3755, 0.188], ["F", "2d", "1/3", "2/3", 0.4723]], "relaxed_in": "r²SCAN+U+rVV10 (U = 1.7 eV on Mn)", "starting_structure": "a guess, made by putting other elements into another crystal's structure, and relaxing or resizing it with learned potentials"}, "ground_state": {"method": "r²SCAN+U+rVV10", "program": "dft", "energy_above_hull_meV_per_atom": 0, "magnetic_order": "antiferromagnetic"}, "run_times": {"this_property": ["HSE06 single point (22 atoms, 12 k-points, spin-polarised): 15 s on 16 vCPUs (Intel Xeon).", "HSE06 DFPT permittivity and Born charges with their ground state (22 atoms, 12 k-points, further k-points of its own for the field's response, spin-polarised): 2.4 min on 32 vCPUs (Intel Xeon).", "Together these used 80 vCPU-minutes."]}}